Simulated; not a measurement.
{"material": "amorphous Si₃₇As₃₃Se₃₀", "nominal_atomic_percent": {"As": 33.0, "Se": 30.0, "Si": 37.0}, "how_its_cells_were_made": "A learned potential (a NEP) cooled 6 melts of about 100 atoms (starting temperature 1200 K) at 0.7 K/ps, under 0.3 GPa, and another, PET-MAD, annealed them. VASP, in r²SCAN+rVV10 without spin, then relaxed each glass's atoms and volume at 0 K. The melts were cooled under a load, which was chosen to bring six trial glasses near their measured densities. So fast a quench leaves more disorder than a real glass has, and the composition may really crystallise or unmix.", "cell": "Number 5 of 6. One cell's values scatter about the glass's.", "atoms_in_the_cell": {"As": 32, "Se": 29, "Si": 36}, "structure": {"method": "A learned potential's quench, last relaxed in r²SCAN+rVV10 by our DFT code.", "cubic_cell_side_angstrom": 13.497, "positions_angstrom": {"As": [[0.19, 5.81, 4.45], [12.58, 7.22, 7.41], [10.95, 3.77, 12.44], [5.86, 12.84, 9.09], [4.06, 9.72, 12.53], [4.51, 5.41, 4.13], [12.25, 3.35, 6.78], [1.95, 8.33, 9.48], [8.12, 5.1, 10.43], [10.35, 3.16, 2.96], [8.04, 10.32, 11.19], [9.13, 2.64, 5.78], [2.62, 9.38, 3.86], [1.66, 12.08, 10.21], [12.05, 6.39, 9.68], [1.99, 2.01, 11.82], [0.29, 1.17, 13.45], [1.52, 9.84, 7.59], [13.21, 13.19, 7.12], [3.63, 12.52, 6.27], [6.52, 13.09, 13.18], [8.58, 2.55, 8.18], [0.43, 3.21, 1.31], [12.99, 13.46, 3.04], [10.34, 9.44, 5.56], [9.94, 4.51, 8.82], [5.75, 11.17, 2.92], [10.92, 6.97, 5.62], [0.91, 8.5, 5.5], [3.41, 6.56, 6.08], [12.23, 3.75, 4.35], [6.54, 8.88, 9.92]], "Se": [[5.63, 7.68, 1.5], [7.12, 1.3, 2.99], [8.24, 5.69, 3.42], [0.76, 5.27, 11.82], [3.58, 0.77, 2.28], [5.5, 2.4, 10.43], [8.95, 8.91, 1.56], [4.62, 5.84, 11.64], [9.09, 6.95, 11.74], [3.39, 3.2, 0.08], [7.31, 12.78, 5.87], [13.28, 8.76, 12.71], [2.19, 1.8, 8.37], [7.09, 3.63, 0.17], [12.27, 9.72, 2.54], [2.0, 2.24, 4.87], [12.32, 1.49, 9.87], [11.88, 6.28, 1.36], [1.69, 5.0, 8.35], [1.26, 11.31, 0.97], [9.68, 12.25, 2.98], [11.43, 9.86, 10.0], [5.27, 2.33, 6.33], [6.54, 8.65, 5.06], [8.57, 8.07, 8.24], [9.7, 12.46, 8.51], [2.25, 6.69, 1.18], [5.11, 5.84, 7.69], [10.35, 13.47, 12.75]], "Si": [[9.23, 6.08, 7.13], [6.28, 6.91, 3.57], [6.78, 9.68, 1.37], [8.66, 3.25, 11.97], [0.21, 6.69, 0.07], [10.24, 7.87, 9.93], [7.12, 1.49, 5.3], [2.76, 5.39, 12.89], [6.3, 10.71, 12.75], [13.46, 12.15, 5.04], [1.93, 13.01, 7.98], [12.58, 9.97, 4.82], [5.76, 4.54, 5.94], [1.78, 12.83, 2.63], [10.12, 1.09, 9.28], [13.19, 8.38, 10.45], [0.64, 1.85, 6.69], [3.18, 10.24, 10.36], [11.63, 3.97, 1.22], [3.84, 10.32, 7.1], [11.83, 1.61, 12.13], [4.82, 12.62, 1.28], [10.1, 9.99, 3.2], [3.21, 11.71, 13.42], [8.05, 4.78, 5.54], [7.51, 12.62, 3.6], [5.3, 3.73, 12.26], [4.27, 8.73, 5.49], [0.19, 5.24, 6.78], [8.88, 0.93, 11.25], [0.2, 2.16, 3.44], [5.23, 0.2, 11.21], [7.99, 12.48, 10.07], [2.21, 11.63, 4.58], [3.01, 13.33, 11.71], [5.1, 10.56, 9.05]]}}, "density": {"method": "The volume that VASP's r²SCAN+rVV10 gave after the learned potential's quench.", "known_error": "It was about 4% under the measured density in 32 chalcogenide glasses and films.", "g_per_cm3": 3.85}, "thermal_conductivity": {"method": "Calculated by the harmonic theory of Allen and Feldman, in r²SCAN+rVV10 without spin, by our plane-wave PAW DFT code. That relaxed the cell's atoms again at its volume, to 0.003 eV/Å, and found its force constants by perturbation theory, at 300 eV and Γ. They were interpolated to 4×4×4 wavevectors. The long-ranged forces of the Born charges are left out in this cell, and the levels there are smeared by 0.05 eV. A mode's diffusivity sums its couplings to the others by the heat flux, and we gave that sum's delta function a Gaussian's standard deviation of 0.6 meV, which is four spacings of the lower half of the modes. The modes have Bose–Einstein statistics, and the structure is frozen at every temperature. Anharmonicity, the long free paths of sound waves, any electrons' heat and a film's interfaces are left out.", "known_error": "It usually reads low, and it failed its check on changes. For about 35 chalcogenide glasses and films at room temperature, it gave a median of about 0.75 of the measured value, and 0.6 to 1.15 for eight in ten. Most bulk selenides read about 0.7, as did Ge₂Sb₂Te₅, the best-measured film, while one laboratory's films and two Te-rich glasses mostly read high. It followed the changes among bulk Ge–Ga–Se glasses, but among like tellurides it did worse than assuming none. Other temperatures are unchecked, and many such glasses soften or crystallise below 600 K.", "at_300_k_w_per_m_k": 0.205, "along_x_y_and_z_at_300_k_w_per_m_k": [0.216, 0.205, 0.195], "by_temperature_w_per_m_k": {"100 K": 0.172, "150 K": 0.189, "200 K": 0.197, "250 K": 0.202, "300 K": 0.205, "400 K": 0.209, "500 K": 0.21, "600 K": 0.211}, "notes_on_the_results": {"cautions": ["Its response to a field was very uneven, or off by over 10% by the program's estimate, so it was run again without the field."]}}, "run_times": ["r²SCAN+rVV10 relaxation, perturbation theory with a field and Allen–Feldman sums in our DFT code (97 atoms): 587 s on 16 vCPUs (AMD EPYC).", "r²SCAN+rVV10 relaxation, perturbation theory and Allen–Feldman sums in our DFT code (97 atoms): 450 s on 16 vCPUs (AMD EPYC)."]}